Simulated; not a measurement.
{"formula": "AgCuS", "space_group": "Pnma", "property": "point defect", "of": {"defect": "interstitial Cu"}, "method": {"name": "r²SCAN supercell at one k-point, searched from several starting structures in PBEsol, corrected for its size, and set against HSE06's band edges", "program": "VASP 6.6.1, with our DFT code for the band edges and the permittivity, and pydefect 0.10.1 for the correction"}, "notes": ["Charges from +3 to −1 were calculated, in a supercell of 48 atoms whose images lie 10.3 Å apart. There, at one mean-value k-point, away from Γ, VASP relaxed ten defect structures with PBEsol, and then, with r²SCAN, the best at each charge that the defect held. A relaxation stops, often at its first step in the second functional, once it is predicted to gain under 4 meV more in the first or 8 meV in the second, and that gain is counted. One that runs out of steps may have up to 50 meV left. The size correction (after Kumagai and Oba) uses a static permittivity of 12 to 22 by axis.", "Aligned by the mean electrostatic potential, HSE06's valence-band top lies 0.68 eV below r²SCAN's, and its conduction-band bottom 0.12 eV below r²SCAN's, whose gap is 0.66 eV with the supercell's settings. Unless it is said below, a deep level stays put while those edges move, so its depth changes by that edge's shift.", "Where Cu has a partly filled d or f shell, its levels are less sure, since r²SCAN misplaces such a shell.", "Only its likeliest places were calculated, so a lower one may have been missed. Only the nearest neighbours are listed, so longer bonds may be left out.", "The remaining notes are on the crystal's structure and ground state.", "A measured crystal that otherwise matches it is reported with a distortion to a lower symmetry, which the calculated one lacks.", "r²SCAN puts Cu's and Ag's filled d levels too high, so such a compound's gap is typically 0.6 to 1.1 eV too narrow, and can close."], "values": {"host_band_gap_eV": 1.22, "stable_charges": [1, 0], "transition_levels": [{"charges": "+1/0", "above_valence_band_eV": 1.13, "below_conduction_band_eV": 0.09, "kind": "shallow donor"}], "formation_energy_with_fermi_level_at_valence_band_top_eV": {"+1": 0.17, "0": 1.3, "-1": 2.76}, "formation_energy_with_fermi_level_in_mid_gap_eV": 0.78, "growth_for_these_energies": {"favours_the_defect": "most", "chemical_potentials_from_elements_at_0_K_eV": {"Cu": -0.17}, "in_equilibrium_with": ["the phases into which the crystal would decompose, in its place", "solid Cu₃S₂ (structure by analogy)", "solid CuS from our own calculations"]}, "opposite_growth": {"chemical_potentials_from_elements_at_0_K_eV": {"Cu": -0.21}, "in_equilibrium_with": ["the phases into which the crystal would decompose, in its place", "elemental Ag", "solid Ag₂S from the Materials Project", "solid CuS from our own calculations"], "adds_to_formation_energy_eV": 0.05}}, "structure": {"cell": {"a": 8.156, "b": 3.98, "c": 6.577}, "sites": [["Ag", "4c", 0.0127, 0.25, 0.1787], ["Cu", "4c", 0.24, 0.25, 0.8015], ["S", "4c", 0.2268, 0.25, 0.4519]], "relaxed_in": "r²SCAN", "starting_structure": "a measured one from the Crystallography Open Database"}, "ground_state": {"method": "r²SCAN", "program": "our DFT code", "energy_above_hull_meV_per_atom": 17, "magnetic_order": "none"}, "notes_on_the_results": {"notes": ["The level (+1/0) is shallow: no deeper state of its electron was found by a search that began in PBEsol, and a hydrogen-like model with a calculated band mass of 1.6 free-electron masses binds it by roughly 0.091 eV. No negative state was found to be stable in the gap (though the crossing (+1/−1) lies only 0.07 eV inside the conduction band).", "At a charge of +1, it has 2 S at 2.20 Å and 2 Cu at 2.59 to 2.63 Å.", "At a charge of −1 it or the atoms near it can rearrange, but the best such structure that was found misses being stable by 0.24 eV where it comes nearest: it has 2 S at 2.19 to 2.22 Å, 2 Cu at 2.53 to 2.67 Å and 1 Ag at 2.64 Å.", "These energies put the crystal 17 meV per atom above its competing phases of other formulas, which is within the functional's error, so it is taken as level with them, which narrows the chemical potentials' range or fixes them. From its element at 0 K, whatever else that would form, it costs 0.16 eV less.", "The remaining notes are on the crystal's structure and ground state.", "The crystal's relaxation began in space group Pmc2_1 with 12 atoms in the primitive cell, and ended within 0.03 Å of the higher symmetry of space group Pnma."], "on_the_method": {"known_error": "This sort of defect wasn't checked systematically, but donors' levels deeper than 0.1 eV were 0.4 eV from measured ones on average, and anion vacancies' 0.6 eV; formation energies were 0.5 eV off for Schottky and Frenkel pairs, nearly all in halides, and a like calculation of neutral oxygen vacancies was 0.8 eV off."}}, "run_times": {"this_property": ["Our DFT code, r²SCAN single point, 2 runs (12 atoms): 11 s (54 k-points) and 27 s (200 k-points) on 4 vCPUs (AMD EPYC).", "Our DFT code, HSE06 single point with band energies (12 atoms, 72 k-points, bands at 2 k-points): 1.9 min on 16 vCPUs (AMD EPYC).", "Our DFT code, r²SCAN single point with band energies (12 atoms, 108 k-points, bands at 4 k-points): 17 s on 4 vCPUs (AMD EPYC).", "Our DFT code, r²SCAN DFPT Γ-point phonons, permittivity and Born charges with their ground state (12 atoms, 200 k-points, further k-points of its own for the field's response): 2.9 min on 16 vCPUs (AMD EPYC).", "pydefect, finite-size charge corrections, 10 runs: 2 to 3 s each on 4 vCPUs (AMD EPYC), summing to 22 s.", "Its runs, timed or not, include those on the perfect crystal, and any on an element, but not those behind its hull of competing phases."]}}